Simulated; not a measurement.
{"formula": "LaRhSb", "space_group": "P6_3/mmc", "property": "plasma frequency and Fermi velocity", "method": {"name": "r²SCAN+rVV10", "program": "The DFT code and BoltzTraP2 26.3.1", "known_error": "In our tests on 28 metals, its plasma frequencies missed the measured ones by 13% in the median and were mostly too high, most of all in the magnets Fe and FeSn, at 1.7 and 2.6 times the measured."}, "notes": ["BoltzTraP2 interpolated the bands from 1848 irreducible k-points. The sums over the Fermi surface are at 300 K, without spin–orbit coupling. The plasma frequency is Drude's, unscreened. All electrons are taken to have one mean free path λ, which isn't calculated. Correlations that make electrons heavier are left out."], "caution": "The crystal's structure or ground state is in some doubt; see the notes after the results.", "values": {"plasma_frequency_eV": 4.01, "rms_fermi_velocity_1e5_m_per_s": 3.62, "resistivity_times_mean_free_path_1e-16_ohm_m2": 12.8, "lowest_plasma_frequency_eV": 3.29, "highest_plasma_frequency_eV": 4.32, "resistivity_times_mean_free_path_along_best_axis_1e-16_ohm_m2": 12.6, "resistivity_times_mean_free_path_along_worst_axis_1e-16_ohm_m2": 12.9}, "structure": {"cell": {"a": 4.5, "c": 8.478}, "sites": [["La", "2a", 0, 0, 0], ["Rh", "2c", "1/3", "2/3", 0.25], ["Sb", "2d", "1/3", "2/3", 0.75]], "relaxed_in": "r²SCAN+rVV10", "starting_structure": "a calculated one from the Alexandria database"}, "ground_state": {"method": "r²SCAN+rVV10", "program": "dft", "energy_above_hull_meV_per_atom": 42, "magnetic_order": "none"}, "notes_on_the_results": {"notes": ["The plasma frequency is 4.32 eV in the ab plane and 3.29 along c, with a root mean square of 4.01. On their own k-mesh, these sums have 1.16 states per eV and atom at the Fermi level.", "The resistivity times λ is 12.9 × 10⁻¹⁶ Ω m² in the ab plane and 12.6 along c, with a harmonic mean of 12.8.", "The remaining notes are on the crystal's structure and ground state.", "The crystal lies 42 meV per atom above another structure of this formula, one from the Materials Project in space group Pnma."]}, "run_times": {"this_property": ["r²SCAN+rVV10 single point with band energies, 2 runs (6 atoms, 405 k-points): 8 s (bands at 56 k-points) and 12 s (bands at 135 k-points) on 4 vCPUs (Intel Xeon).", "r²SCAN+rVV10 single point with band energies, 7 runs (6 atoms, 405 k-points): from 8 s (bands at 320 k-points) to 26 s (bands at 1,848 k-points) on 16 vCPUs, summing to 93 s.", "BoltzTraP2, band interpolation and Boltzmann transport, 5 runs (6 atoms): from 3 s (5 bands, 56 irreducible k-points) to 27 s (5 bands, 1,848 irreducible k-points) on 4 vCPUs (AMD EPYC), summing to 44 s.", "Together these used 29 vCPU-minutes."]}}